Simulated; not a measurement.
{"formula": "Tb3Cu3Sb4", "space_group": "I-43d", "property": "point defect", "of": {"defect": "V on Cu's site"}, "method": {"name": "r²SCAN supercell at one k-point, searched from several starting structures in PBEsol, corrected for its size, and set against HSE06's band edges", "program": "VASP 6.6.1, with our DFT code for the band edges and the permittivity, and pydefect 0.10.1 for the correction", "known_error": "Twenty-nine levels of Ti to Cu, nearly all in tetrahedral semiconductors, were 0.2 eV from measured ones on average, but both in gaps of over 3.5 eV were 0.8 too high; formation energies were 0.5 eV off for Schottky and Frenkel pairs, nearly all in halides, and a like calculation of neutral oxygen vacancies was 0.8 eV off."}, "notes": ["Charges from +4 to −2 were calculated, in a supercell of 60 atoms whose images lie 9.6 Å apart. There, at one mean-value k-point, away from Γ, VASP relaxed 38 defect structures with PBEsol, and then, with r²SCAN, the best at each charge that the defect held. A relaxation stops, often at its first step in the second functional, once it is predicted to gain under 4 meV more in the first or 8 meV in the second, and that gain is counted. One that runs out of steps may have up to 50 meV left. The size correction (after Kumagai and Oba) uses a static permittivity of 27, from our DFT code's perturbation theory with r²SCAN. That functional gives this crystal a direct gap of only 0.46 eV, so the permittivity is a rough one, from a coarse k-mesh that avoids the points of high symmetry.", "The remaining notes are on the crystal's structure and ground state.", "Tb is calculated as trivalent, with its 4f electrons held in the core, so their moment and levels are left out. Its PAW file is pslibrary's, regenerated with an added f projector that was set by agreement with VASP.", "With spin–orbit coupling a gap in r²SCAN is usually too narrow, so it needn't be nearer the real one than the gap without.", "The ground state's values with spin–orbit coupling are our DFT code's without it, plus the changes that VASP finds in r²SCAN, since our DFT code can't add it with our PAW files that hold 4f electrons in the core."], "caution": "Some of these results are doubtful; see the notes after them.", "values": {"host_band_gap_eV": 0.58, "stable_charges": [0, -1], "further_charges_may_be_stable": true, "transition_levels": [{"charges": "0/-1", "above_valence_band_eV": 0.2, "below_conduction_band_eV": 0.38}], "formation_energy_with_fermi_level_at_valence_band_top_eV": {"0": 2.28, "-1": 2.48, "-2": 3.6}, "formation_energy_with_fermi_level_in_mid_gap_eV": 2.19, "growth_for_these_energies": {"favours_the_defect": "most", "chemical_potentials_from_elements_at_0_K_eV": {"V": -0.43, "Cu": 0.0}, "in_equilibrium_with": ["elemental Cu", "solid TbSb from the Materials Project", "solid VSb from the Materials Project"]}, "unpaired_electrons": {"0": 4, "-1": 5}}, "structure": {"cell": {"a": 9.564}, "sites": [["Tb", "12a", 0.375, 0, 0.25], ["Cu", "12b", 0.875, 0, 0.25], ["Sb", "16c", 0.0787, 0.0787, 0.0787]], "relaxed_in": "r²SCAN", "starting_structure": "a calculated one from the Materials Project"}, "ground_state": {"method": "r²SCAN", "program": "our DFT code", "energy_above_hull_meV_per_atom": 0, "magnetic_order_without_4f_moments": "none"}, "notes_on_the_results": {"notes": ["Aligned by the mean electrostatic potential, HSE06's valence-band top lies 0.16 eV below r²SCAN's, and its conduction-band bottom 0.01 eV above r²SCAN's, whose gap is 0.41 eV with the supercell's settings. These values leave out spin–orbit coupling, which narrows the ground state's gap by 0.10 eV. The 4f electrons of Tb are held in the core, so any band edge, level or trapping that they would bring is left out. Unless it is said below, a deep level stays put while those edges move, so its depth changes by that edge's shift.", "At a charge of 0 the hole has a wide orbital made of the band's own states, so that hole's energy is counted from the valence-band top, and moves with it from r²SCAN to HSE06.", "At a charge of 0, with four unpaired electrons and 72% of the atoms' spin on one V, it has 4 Sb at 2.66 to 2.74 Å and 4 Tb at 2.98 to 3.02 Å, where Cu had 4 Sb at 2.65 Å and 4 Tb at 2.93 Å. At a charge of −1, with five unpaired electrons and 67% of the atoms' spin on one V, it has 4 Sb at 2.74 Å and 4 Tb at 2.96 Å, where Cu had 4 Sb at 2.65 Å and 4 Tb at 2.93 Å.", "The following capture's numbers are only for information, and aren't settled, since a carrier has a wide orbital, which so small a cell confines. At a charge of 0 the defect can capture an electron from the conduction-band bottom, which frees 0.38 eV. The atoms then move, by 2.1 amu^½ Å in mass-weighted distance, and give 0.10 eV to phonons, so the emission peaks at 0.28 eV. Of that relaxation, 0.02 eV is the correction for the cell's size, mostly for the ions' polarisation beyond it. The motion and its forces are only those within the cell. They relax too little within the cell for the phonons' energy to be told from noise, but by a classical estimate the band is 0.17 eV wide at half its height at 300 K. As it came, that energy is 16 meV, for a Huang–Rhys factor of 6.1, which is only for information. The two states' parabolas cross 0.19 eV up, which is the classical barrier to capture without light. Any error in HSE06's gap passes into these energies.", "Where V has a partly filled d or f shell, its levels are less sure, since r²SCAN misplaces such a shell. At a charge of +4 a state with two unpaired electrons lay lowest in PBEsol, but had some of its charge in a band. So the one that was kept, with no unpaired electrons, may be an excited state, and that charge more stable than it seems.", "These further numbers aren't settled. A state at a charge of +1 isn't counted, since a carrier is too loosely held for this method to be trusted on its energy. If it is counted, then by r²SCAN's own states, at +4, +3, +2, +1, 0, −1 and −2, (+1/0) lies 0.02 eV above the valence-band top. A carrier in a wide orbital is counted from its band edge there, and moves with it from r²SCAN to HSE06. The energy of so spread a hole depends on the cell. At its one k-point, the perfect crystal's highest filled level lies 0.14 eV below the valence-band top.", "With the Fermi level at the valence-band top, the formation energy is 3.43 eV at a charge of +4, 2.66 eV at +3 and 2.44 eV at +2. By these runs those charges are never stable, and in a larger cell the defect may not keep them.", "At a charge of −2, where it isn't stable, the last carriers may be the band's own, which only so small a cell holds near the defect. Only the nearest neighbours are listed, so longer bonds may be left out.", "The remaining notes are on the crystal's structure and ground state.", "The ground state's band edges weren't searched for again with spin–orbit coupling, so its gap with that may be too wide.", "Without spin–orbit coupling, a narrow gap in r²SCAN of a compound of Sb, Te, Hg or Tl can be too wide as well as too narrow."]}, "run_times": {"this_property": ["Our DFT code, r²SCAN single point (20 atoms, 3×3×3 k-mesh): 27 s on 4 vCPUs (Intel Xeon).", "Our DFT code, HSE06 single point with band energies (20 atoms, 32 k-points, bands at 1 k-point): 5.8 min on 16 vCPUs (Intel Xeon).", "Our DFT code, r²SCAN single point with band energies (20 atoms, 4×4×4 k-mesh, bands at 4 k-points): 62 s on 4 vCPUs (Intel Xeon).", "Our DFT code, r²SCAN DFPT permittivity and Born charges with their ground state (20 atoms, 3×3×3 k-mesh): 4.4 min on 16 vCPUs (AMD EPYC).", "Our DFT code, r²SCAN DFPT Γ-point phonons with their ground state (20 atoms, 3×3×3 k-mesh): 13 min on 16 vCPUs (AMD EPYC).", "pydefect, finite-size charge corrections, 40 runs: 2 to 3 s each on 4 vCPUs, summing to 82 s.", "Its runs, timed or not, include those on the perfect crystal, and any on an element, but not those behind its hull of competing phases."]}}